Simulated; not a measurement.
{"subject": "Segregation of N to the coincidence interface of Ir(111) with N-terminated WC-type TaN(0001)", "series": ["Guests at the coincidence interface of Ir(111) with N-terminated WC-type TaN(0001), in which the guest changes", "N at the interfaces of Ir (fcc), in which the other material or the faces that meet changes"], "method": "Plane-wave PAW r²SCAN, at a cutoff of 570 eV, with no spin–orbit coupling, zero-point energy or entropy. The periodic cell has 184 sites and one guest for every 1.02 nm² of the interface, 10.9 Å from its images. Its size is fixed, and its second interface, whose atoms are held, is 12.8 Å away across the Ir. The learned potential PET-MAD proposed forms at the interface from 106 starts, and from more in a second search. r²SCAN relaxed 8 of those forms, mostly the likeliest to be lowest. The perfect crystal, in a cell of 108 sites, was searched likewise. The starts had the guest both on sites and in holes, and an atom that it replaces goes to the perfect crystal. A guest beside a vacancy wasn't tried, and a large one may lie lower there. Nor was it tried on the sites of the TaN or inside that, where it may lie lower. Relaxations ran to 0.015 eV/Å, looser than the program's default, on 4 k-points with a Gaussian smearing of 0.25 eV. Each energy is a single point on 25 k-points, at a smearing of 0.15 eV, with a search for lower electronic states, extrapolated to no smearing. In those the program solves a few k-points and interpolates to the rest, which isn't its default, and the search's trials take a coarser mesh. The other cells' meshes are about as dense. The other methods are such single points on r²SCAN's lowest structures, scaled to their own volume of Ir: PBEsol (480 eV, lengths × 0.9959) and RPBE (480 eV, lengths × 1.011). Neighbours are an element's atoms up to 1.25 times as far as its nearest. A segregation energy is a form's energy less that of the guest's lowest form in the perfect crystal, so a negative one means that the interface binds it. Whether the guest would dissolve or precipitate isn't tested.", "known_errors": "In our tests on 6 cases at interfaces, twice the area moved the lowest segregation energy by 0.04 eV on average (8% of the mean size, and at most 0.11 eV), and the change in the work of separation by 0.07 eV on average (8% of the mean size, and at most 0.18 eV). Harder searches on other potentials found a form over 0.05 eV lower, in the bulk or at the interface, in none of 20 random cases, and on the faces in 4 of 20. None of those tests had a compound wire or SiO2. ", "lab_check": "Too few measurements could be compared to pass or fail our segregation energies at interfaces. Against the only one, a loosely measured enthalpy at Al's interface with Al₂O₃, r²SCAN bound the guest too weakly, by 57% of the measured size.", "clean_interface": {"method": "r²SCAN", "surface_cells_of_wire_and_partner": [16, 13], "angle_between_their_shortest_lattice_vectors_deg": 13.9, "wire_strain_percent": 0, "partner_principal_strains_percent": [2.7, 2.7], "wire_thickness_A": 12.8, "partner_thickness_A": 10.0, "wire_atoms_in_a_full_layer": 16, "wire_atoms_added_at_the_interface": -3, "wires_outer_layers": [{"atoms": 13, "spacing_from_the_partners_first_layer_A": 1.84}], "pairs_across_the_interface": {"Ir-N": {"shortest_A": 1.97, "within_2.54_A": {"pairs_per_nm2": 12.7, "mean_A": 1.99}}, "Ir-Ta": {"shortest_A": 3.02, "within_3.73_A": {"pairs_per_nm2": 28.3, "mean_A": 3.42}}}, "work_of_separation_J_m2": 2.95, "parted_face": "The faces keep the interface's own arrangement or number of atoms, so they aren't both perfect.", "work_of_adhesion_against_a_perfect_face_J_m2": 2.29, "work_of_parting_one_layer_within_the_wire_J_m2": 4.73, "found_by": "learned potentials' searches over translations and the number of the wire's atoms, with the lowest forms relaxed in r²SCAN. The orientation and termination were chosen, and the interface was kept sharp."}, "in_the_perfect_crystal": [{"form": "interstitial", "r²SCAN": {"nearest_site_of_the_clean_cell_A": 1.66, "guest_to_neighbours_A": {"Ir": [1.9, 1.9, 1.9, 1.9]}, "guest_Voronoi_volume_A3": 10.3, "largest_move_of_the_host_A": 0.24, "guest_Bader_charge_e": -0.93}}, {"form": "in place of Ir", "r²SCAN": {"site_without_the_guest": {"neighbours": "12 Ir at a mean 2.72 Å", "Voronoi_volume_A3": 14.2}, "guest_off_that_site_A": 1.07, "guest_to_neighbours_A": {"Ir": [1.96, 1.96, 1.96]}, "guest_Voronoi_volume_A3": 13.2, "largest_move_of_the_host_A": 0.06, "guest_Bader_charge_e": -0.76, "above_the_lowest_eV": 0.93}}], "at_the_interface": [{"form": "interstitial, with an atom of Ir pushed out of its site, 1.3 Å from the plane", "such_places_per_nm2": 0.98, "r²SCAN": {"site_without_the_guest": {"neighbours": "1 N at a mean 2.00 Å and 7 Ir at a mean 2.72 Å", "Voronoi_volume_A3": 14.6}, "guest_to_the_pushed_atom_A": 3.25, "guest_off_that_site_A": 1.73, "guest_to_neighbours_A": {"Ir": [1.89, 1.91, 1.95], "N": [2.61, 2.87, 3.24]}, "guest_Voronoi_volume_A3": 13.6, "largest_move_of_the_host_but_for_the_pushed_atom_A": 0.43, "guest_Bader_charge_e": -0.75, "segregation_energy_eV": -1.53}}, {"form": "interstitial, 1.3 Å from the plane", "such_places_per_nm2": 0.98, "r²SCAN": {"nearest_site_of_the_clean_cell_A": 1.74, "guest_to_neighbours_A": {"Ir": [1.93, 1.93, 1.96, 1.97], "N": [2.59, 2.96]}, "guest_Voronoi_volume_A3": 10.1, "largest_move_of_the_host_A": 0.19, "guest_Bader_charge_e": -0.88, "segregation_energy_eV": -1.46}}, {"form": "interstitial, 1.3 Å from the plane", "such_places_per_nm2": 0.98, "r²SCAN": {"nearest_site_of_the_clean_cell_A": 1.61, "guest_to_neighbours_A": {"Ir": [1.88, 1.89, 1.89], "N": [2.5]}, "guest_Voronoi_volume_A3": 13.0, "largest_move_of_the_host_A": 0.3, "guest_Bader_charge_e": -0.79, "segregation_energy_eV": -1.39}}, {"form": "interstitial, 1.3 Å from the plane", "such_places_per_nm2": 0.98, "r²SCAN": {"nearest_site_of_the_clean_cell_A": 1.92, "guest_to_neighbours_A": {"Ir": [1.88, 1.93, 2.0], "N": [2.54, 3.08]}, "guest_Voronoi_volume_A3": 13.8, "largest_move_of_the_host_A": 0.41, "guest_Bader_charge_e": -0.74, "segregation_energy_eV": -1.39}}, {"form": "interstitial, 1.9 Å from the plane", "such_places_per_nm2": 0.98, "r²SCAN": {"nearest_site_of_the_clean_cell_A": 1.9, "guest_to_neighbours_A": {"Ir": [1.96, 1.97, 2.0, 2.0]}, "guest_Voronoi_volume_A3": 13.7, "largest_move_of_the_host_A": 0.16, "guest_Bader_charge_e": -0.85, "segregation_energy_eV": -1.32}}, {"form": "interstitial, 1.3 Å from the plane", "such_places_per_nm2": 0.98, "r²SCAN": {"nearest_site_of_the_clean_cell_A": 1.74, "guest_to_neighbours_A": {"Ir": [1.93, 1.94, 1.97, 1.98], "N": [2.49, 3.02]}, "guest_Voronoi_volume_A3": 10.5, "largest_move_of_the_host_A": 1.57, "guest_Bader_charge_e": -0.87, "segregation_energy_eV": -1.29}}], "lowest_form": {"segregation_energy_eV": {"r²SCAN": -1.53, "PBEsol": -1.67, "RPBE": -1.49}, "agreement": "The methods agree on the sign. In r²SCAN, PBEsol and RPBE the interface binds the guest. They span 0.18 eV, or 11% of the largest."}, "cohesion": {"method": "The cell is parted between its two materials by 13 Å of vacuum, with a dipole correction, and relaxed. The change in the work of separation is the guest's energy on the faces less that in its lowest form at the interface (Rice and Wang's measure), so a positive one strengthens it and a negative one embrittles it. This is ideal brittle parting, with no plasticity, and it matters only as far as the guest gathers there. r²SCAN relaxed 9 of the potential's forms on the faces. The two materials stay joined at the cell's second interface.", "lab_check": "This sort missed its lab check, of the sign of a guest's effect on adhesion. With the guest in the lowest form that counted on either face, r²SCAN (in some cases r²SCAN+rVV10) had the right sign in 12 of 13 cases where it lowers a measured adhesion, and in 6 of 11 where it raises one (3 of 11 before we found values on oxides' faces unsound, and stopped counting them). With the guest kept on the wire's face those were 9 of 13 and 9 of 11. Most of the measurements are loose, and a bare face can be far more reactive than a real one.", "doubts": ["Some of these results are doubtful; see the notes after them."], "with_the_guest_on_the_face_of_the_wire": {"form": "added, 1.2 Å beyond the outermost plane of the face of Ir", "r²SCAN": {"guest_to_neighbours_A": {"Ir": [1.81, 1.82]}, "largest_move_of_the_host_A": 0.18, "guest_Bader_charge_e": -0.73, "change_in_work_function_eV": 0.12, "segregation_energy_eV": -3.83}, "change_in_work_of_separation_eV_per_guest": {"r²SCAN": -2.3, "PBEsol": -2.26, "RPBE": -2.34}, "at_this_coverage": {"r²SCAN": {"J_m2": -0.36, "percent_of_the_clean_work": -12.2}}, "agreement": "The methods agree on the sign. In r²SCAN, PBEsol and RPBE it lowers the work of separation of the interface. They span 0.08 eV, or 3% of the largest."}, "with_the_guest_on_the_face_of_the_other_material": {"form": "added, 1.8 Å beyond the outermost plane of the face of TaN", "r²SCAN": {"guest_to_neighbours_A": {"N": [1.11]}, "largest_move_of_the_host_A": 1.08, "guest_Bader_charge_e": 0.14, "change_in_work_function_eV": -0.26, "segregation_energy_eV": -1.72}, "change_in_work_of_separation_eV_per_guest": {"r²SCAN": -0.19, "PBEsol": 0.02, "RPBE": -0.48}, "at_this_coverage": {"r²SCAN": {"J_m2": -0.03, "percent_of_the_clean_work": -1.0}}, "agreement": "In r²SCAN and RPBE it lowers the work of this parting, which isn't the easiest. In PBEsol the value is within 0.05 eV of zero. They span 0.50 eV, or 104% of the largest."}, "notes_on_the_results": {"doubts": ["So its faces are metastable, and the value of a guest that disturbs them is unsure by up to about 0.5 eV."]}}, "structure": {"about": "The lowest form at the interface, relaxed in r²SCAN, in Å, from the guest outwards. The interface is normal to z.", "cell": [[10.875, 0.0, 0.0], [-5.437, 9.418, 0.0], [-0.442, 0.39, 22.833]], "atoms": "N 0.00 0.00 0.00; Ir 1.67 0.79 0.40; Ir -0.31 -0.31 -1.86; Ir -1.66 -0.91 0.43; N 1.14 0.55 2.28; N -1.77 -0.15 2.26; Ir 1.02 2.03 -1.85; Ir 2.36 -0.37 -1.85; Ir -1.78 1.98 -1.80; N 0.30 -2.36 2.20; Ir -0.17 -3.22 0.43; Ir 1.06 -2.72 -1.79; Ir -3.31 1.30 0.40; Ta -0.54 1.03 3.40; Ir -3.12 -0.31 -1.79; N -0.97 2.69 2.20; Ir -1.65 -2.67 -1.79; Ir -1.53 3.35 0.41; Ir 1.19 3.51 0.40; Ir 3.59 -1.22 0.35; Ta 1.52 -1.15 3.40; Ta -1.38 -1.89 3.36; Ir 0.98 0.43 -4.04; N 3.19 -1.60 2.26; Ir -1.75 0.43 -4.02; Ir 2.45 -3.72 0.36; Ir -0.37 -1.92 -4.02; Ta 2.39 1.74 3.40; Ir -3.01 -3.34 0.34; N 1.93 3.42 2.24; Ir 3.68 2.07 -1.81; Ir -4.52 -1.10 0.34; Ir -0.35 4.30 -1.79; N -2.73 -3.12 2.30; N 4.08 1.25 2.26; Ta -3.45 0.31 3.39; N -3.85 1.97 2.19; Ir 4.69 1.24 0.40; Ir -0.39 2.77 -4.02; Ir 3.72 -2.74 -1.80; N 1.14 0.55 4.88; Ir 2.34 -1.95 -4.03; Ta 0.26 3.93 3.36; N -1.79 -0.16 4.87; Ir -4.51 2.03 -1.74; Ta 0.66 -4.06 3.34; N -4.69 -0.94 2.31; Ir 2.39 4.41 -1.78; Ir 5.02 -0.32 -1.78; Ta -2.63 3.24 3.33; N 0.28 -2.35 4.86; Ir -3.09 -1.93 -4.00; Ir 2.34 2.80 -4.02; Ir 3.70 0.43 -4.01; N 2.35 -4.45 2.21; Ir -3.09 4.31 -1.77; Ta 4.48 -0.42 3.40; N -0.96 2.75 4.84; Ir -3.11 2.77 -4.00; Ir 0.99 -4.28 -4.01; Ta 3.61 -3.30 3.40; Ir -4.46 0.43 -3.99; N 3.22 -1.62 4.88; Ir -1.73 -4.26 -4.00; Ir 5.14 -3.55 0.33; N 1.97 3.44 4.86; N -2.62 -3.07 4.88; Ta -0.53 1.05 6.25; Ir -0.39 1.19 -6.25; Ir 0.98 -1.16 -6.24; N 4.07 1.27 4.87; N -3.87 2.02 4.85; Ta 1.56 -1.13 6.28; Ir -1.74 -1.16 -6.24; Ta -1.37 -1.85 6.27; Ir 5.06 -1.93 -4.02; Ir 2.33 1.21 -6.24; N -4.72 -0.88 4.90; N 5.30 -3.72 2.30; Ta -5.53 2.47 3.35; Ta 2.40 1.76 6.26; Ir 3.70 -4.30 -4.01; N 2.38 -4.50 4.85; Ir -3.11 1.19 -6.25; Ta -3.46 0.33 6.27; Ir -0.38 -3.51 -6.24; Ir 6.44 -2.68 -1.81; Ir 0.96 3.56 -6.24; Ir 3.69 -1.14 -6.23; Ir -1.76 3.54 -6.23; Ta 0.30 3.95 6.24; Ir -5.75 4.40 -1.76; Ta 0.72 -4.03 6.26; Ta -2.63 3.23 6.24; Ir 2.34 -3.51 -6.25; Ir -5.83 2.80 -4.00; N -6.05 4.10 2.19; Ta 4.49 -0.41 6.29; Ir -4.47 -1.14 -6.21; N 1.14 0.55 7.65; Ir -3.10 -3.50 -6.22; Ta 6.56 -2.59 3.46; N -1.78 -0.15 7.66; Ir -6.96 3.86 0.42; Ta 3.65 -3.30 6.27; N 0.31 -2.33 7.70; N 5.31 -3.79 4.88; N -0.96 2.75 7.62; Ir -4.47 3.55 -6.19; Ir -0.36 -0.40 -8.46; N 3.25 -1.61 7.70; Ir -5.83 1.22 -6.21; N 1.99 3.46 7.63; N -2.60 -3.05 7.66; Ir 6.41 -4.28 -4.02; Ta -5.55 2.49 6.25; Ir 5.03 -3.52 -6.21; Ir 0.97 1.98 -8.46; N -5.97 4.17 4.85; Ir 2.35 -0.35 -8.44; N 4.08 1.28 7.66; N -3.88 2.03 7.65; Ir -1.75 1.94 -8.45; Ir 0.98 -2.72 -8.44; Ir -3.10 -0.40 -8.41; N -4.70 -0.88 7.67; Ir -1.77 -2.72 -8.47; Ta -0.54 1.08 9.10; N 2.39 -4.49 7.66; Ta 1.57 -1.12 9.17; Ta -1.36 -1.81 9.15; Ir 3.69 2.04 -8.44; Ta 6.58 -2.57 6.28; Ir -0.43 4.31 -8.45; Ta -7.67 4.63 3.39; Ta 2.40 1.75 9.11; Ir 3.68 -2.74 -8.43; Ir -4.48 2.00 -8.42; Ta -3.46 0.36 9.13; Ir 2.30 4.36 -8.45; Ir 5.03 -0.35 -8.40; Ta 0.33 3.96 9.09; Ir -3.12 4.30 -8.45; Ta -2.62 3.27 9.12; Ta 0.73 -4.00 9.18; N 5.33 -3.77 7.65; Ir -7.20 3.58 -6.22; Ta 4.54 -0.41 9.17; N 1.07 0.60 10.25; Ta 3.70 -3.26 9.17; N -1.80 -0.01 10.29; N -5.96 4.19 7.66; N 0.25 -2.27 10.36; N -0.92 2.82 10.23; Ir 1.06 0.39 -10.64; Ir -1.69 0.24 -10.63; Ir 6.35 -2.74 -8.43; Ta -7.64 4.66 6.26; Ir -0.29 -1.99 -10.74; N 1.97 3.42 10.23; Ir -0.41 2.68 -10.62; Ta -5.54 2.48 9.14; N 3.30 -1.59 10.40; N -2.56 -3.14 10.27; Ir 2.35 -1.97 -10.61; N 3.97 1.22 10.30; Ir -5.86 4.36 -8.44; N -3.86 2.12 10.30; Ir 2.32 2.82 -10.62; Ir 3.77 0.53 -10.60; Ir -3.31 -1.92 -10.62; N -4.56 -0.92 10.34; Ir -4.48 0.40 -10.48; Ir -3.12 2.59 -10.67; Ir 0.94 -4.29 -10.56; N 2.47 -4.44 10.29; Ta 6.64 -2.56 9.13; Ir -1.86 -4.18 -10.68; Ir 4.92 -1.93 -10.64; Ir 3.58 -4.42 -10.69; N 5.47 -3.81 10.25; Ir -5.82 2.88 -10.70; N -5.99 4.11 10.30; Ta -7.61 4.65 9.12; Ir 6.28 -4.30 -10.61"}, "run_times": ["relaxations with the learned potential PET-MAD, which propose the guest's sites, 4 runs (108 to 184 atoms): 73 to 560 s each on 16 vCPUs (AMD EPYC, Intel Xeon).", "r²SCAN relaxation, 3 runs (108 to 109 atoms): 135 to 290 s each on 8 vCPUs (AMD EPYC).", "r²SCAN single point, with a search for lower electronic states, in the DFT code, 2 runs (108 to 184 atoms): 302 to 2,408 s each on 16 vCPUs (AMD EPYC).", "r²SCAN single point, with a search for lower electronic states, in the DFT code, 8 runs (109 to 185 atoms): 39 to 367 s each on one H200.", "r²SCAN single point, with a search for lower electronic states, in the DFT code, 4 runs (108 to 185 atoms): 45 to 477 s each on one H100.", "PBEsol stresses of the perfect crystal, for its lattice, in the DFT code (1 atoms): 5 s on 16 vCPUs (AMD EPYC).", "PBEsol single point, with a search for lower electronic states, in the DFT code, 4 runs (109 to 185 atoms): 26 to 60 s each on one H100.", "PBEsol single point, with a search for lower electronic states, in the DFT code, 4 runs (108 to 185 atoms): 21 to 46 s each on one H200.", "RPBE stresses of the perfect crystal, for its lattice, in the DFT code (1 atoms): 5 s on 16 vCPUs (AMD EPYC).", "RPBE single point, with a search for lower electronic states, in the DFT code, 5 runs (108 to 185 atoms): 22 to 54 s each on one H200.", "r²SCAN relaxation, 10 runs (183 to 185 atoms): 366 to 1,984 s each on 16 vCPUs (AMD EPYC, Intel Xeon).", "r²SCAN relaxation, 9 runs (184 to 185 atoms): 19 to 55 s each on one H100.", "RPBE single point, with a search for lower electronic states, in the DFT code, 3 runs (185 atoms): 35 to 69 s each on one H100.", "r²SCAN relaxation, 11 runs (184 to 185 atoms): 22 to 39 s each on one H200."]}